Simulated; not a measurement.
{"formula": "C12H18Br4", "space_group": "Cc", "property": "orbital make-up of the electronic states", "method": {"name": "r²SCAN+rVV10, with Löwdin's projections of the states", "program": "our DFT code", "known_error": "In our tests on 61 crystals, our DFT code and VASP agreed within 0.05 eV on a centre and 1 point on a share nine times in ten, but another choice of orbitals often changes a share by 10 to 60% of itself, and typically moves a centre by 0.1 eV, or by 0.3 for an early metal's d and 0.7 for a metal's p."}, "notes": ["Our DFT code projects the states on free atoms' orbitals, made orthogonal by Löwdin's method, and our own script averages over energy, so counts and shares are approximate.", "A shell's centre is the mean energy of the middle 80% of its filled states, over all its element's atoms, and its marks are the means around their 10% and 90% points. Its count includes its share of the bonds, so a formally empty shell has one too.", "Energies are from the valence-band top, and states are counted down to −12 eV, or −17 for C 2p and Br 4p. A shell may have gaps between its marks, so its centre is a mean and needn't be a level. Weight in a distant band can pull a mark far out, and the centre too.", "The shares of the highest filled and the lowest empty state are means over any states that are degenerate with them. Those within 0.3 eV can differ, since a flatter band nearby can outweigh that state.", "The rest of the states lies in shells that aren't named, such as most elements' outer s, or in no orbital, as between the atoms.", "These states are calculated without spin–orbit coupling, which would split Br 4p.", "The remaining notes are on the crystal's structure and ground state.", "In a crystal of molecules, the gap in r²SCAN+rVV10 was typically 35 to 45% narrower than by G₀W₀ in our tests."], "structure": {"cell": {"a": 6.545, "b": 31.113, "c": 7.548, "beta": 108.2}, "sites": [["C", "4a", 0, 0.0491, 0], ["C", "4a", 0.0085, 0.0815, 0.685], ["C", "4a", 0.1967, 0.1051, 0.2447], ["C", "4a", 0.2086, 0.1086, 0.7373], ["C", "4a", 0.2106, 0.0658, 0.1306], ["C", "4a", 0.2081, 0.1514, 0.7276], ["C", "4a", 0.3346, 0.1904, 0.0943], ["C", "4a", 0.3914, 0.2121, 0.9366], ["C", "4a", 0.3915, 0.4221, 0.3332], ["C", "4a", 0.4026, 0.1796, 0.7861], ["C", "4a", 0.4097, 0.1286, 0.3313], ["C", "4a", 0.4786, 0.1535, 0.1872], ["H", "4a", 0.0342, 0.3948, 0.899], ["H", "4a", 0.021, 0.017, 0.9513], ["H", "4a", 0.0443, 0.2709, 0.4905], ["H", "4a", 0.0487, 0.34, 0.3345], ["H", "4a", 0.0436, 0.0492, 0.6457], ["H", "4a", 0.0539, 0.1681, 0.6786], ["H", "4a", 0.0766, 0.1268, 0.1556], ["H", "4a", 0.1312, 0.0956, 0.3552], ["H", "4a", 0.1702, 0.1782, 0.043], ["H", "4a", 0.2333, 0.4362, 0.2646], ["H", "4a", 0.2682, 0.2361, 0.8747], ["H", "4a", 0.3184, 0.0707, 0.0474], ["H", "4a", 0.3629, 0.0918, 0.784], ["H", "4a", 0.3642, 0.3899, 0.3804], ["H", "4a", 0.3941, 0.1505, 0.4391], ["H", "4a", 0.3921, 0.4044, 0.0615], ["H", "4a", 0.4161, 0.1984, 0.6675], ["H", "4a", 0.4901, 0.132, 0.0766], ["Br", "4a", 0.2785, 0.3263, 0.7948], ["Br", "4a", 0.2901, 0.46, 0.6397], ["Br", "4a", 0.3119, 0.2344, 0.2777], ["Br", "4a", 0.3645, 0.02, 0.3069]], "relaxed_in": "r²SCAN+rVV10", "starting_structure": "a measured one from the Crystallography Open Database"}, "values": {"filled_shells": {"C 2p": {"electrons_per_atom": 3.2, "centre_eV": null, "lower_mark_eV": null, "upper_mark_eV": -1.6}, "H 1s": {"electrons_per_atom": 0.7, "centre_eV": -4.87, "lower_mark_eV": -9.8, "upper_mark_eV": -2.0}, "Br 4p": {"electrons_per_atom": 5.2, "centre_eV": -1.5, "lower_mark_eV": -4.6, "upper_mark_eV": -0.6}}, "shares_within_0.3_eV_of_the_valence_band_top_percent": {"C 2p": 77, "Br 4p": 16, "H 1s": 6, "the rest": 1}, "shares_within_0.3_eV_of_the_conduction_band_bottom_percent": {"C 2p": 40, "Br 4p": 32, "H 1s": 7, "the rest": 22}, "shares_of_the_highest_filled_state_percent": {"C 2p": 75, "Br 4p": 18, "H 1s": 6, "the rest": 1}, "shares_of_the_lowest_empty_state_percent": {"C 2p": 43, "Br 4p": 27, "H 1s": 9, "the rest": 22}}, "ground_state": {"method": "r²SCAN+rVV10", "program": "our DFT code", "energy_above_hull_meV_per_atom": 88, "magnetic_order": "none"}, "notes_on_the_results": {"notes": ["Part of C 2p lies far down, among the s bands, which pull its lower mark down to −10.9 eV, and can pull its centre too, which comes out at −4.87 eV, so neither is given as a value."]}, "run_times": {"this_property": ["Our DFT code, r²SCAN+rVV10 single point with density of states (68 atoms, 4×4×4 k-mesh, 648-point k-mesh for the density of states): 4.8 min on 16 vCPUs (AMD EPYC)."]}}